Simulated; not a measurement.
{"formula": "Zn3BeSe4", "space_group": "P-43m", "property": "point defect", "of": {"defect": "F on Se's site"}, "method": {"name": "HSE06 supercell at one k-point, with the atoms held where r²SCAN left them after a search in PBEsol, and corrected for its size", "program": "VASP 6.6.1, with our DFT code for the band gap and the permittivities, and pydefect 0.10.1 for the correction"}, "notes": ["Only the nearest neighbours are listed, so longer bonds may be left out.", "The remaining notes are on the crystal's structure and ground state.", "The gap in r²SCAN is typically 20 to 30% too narrow, by our tests."], "caution": "Some of these results are doubtful; see the notes after them.", "values": {"host_band_gap_eV": 2.99, "stable_charges": [1, -1], "transition_levels": [{"charges": "+1/-1", "above_valence_band_eV": 2.0, "below_conduction_band_eV": 0.99}]}, "structure": {"cell": {"a": 5.54}, "sites": [["Zn", "3c", 0, 0.5, 0.5], ["Be", "1a", 0, 0, 0], ["Se", "4e", 0.2367, 0.2367, 0.2367]], "relaxed_in": "r²SCAN", "starting_structure": "a calculated one, made by putting other elements into a structure from the Materials Project or the Crystallography Open Database and relaxing it with the learned potential PET-OMat"}, "ground_state": {"method": "r²SCAN", "program": "our DFT code", "energy_above_hull_meV_per_atom": 17, "magnetic_order": "none"}, "notes_on_the_results": {"notes": ["Charges from +1 to −3 were calculated, in a supercell of 48 atoms whose images lie 9.6 Å apart. There, at one mean-value k-point, away from Γ, VASP relaxed 19 defect structures with PBEsol, and then, with r²SCAN, the best at each charge that the defect held. A relaxation stops, often at its first step in the second functional, once it is predicted to gain under 4 meV more in the first or 8 meV in the second, and that gain is counted. One that runs out of steps may have up to 50 meV left. The size correction (after Kumagai and Oba) uses a static permittivity of 9.0.", "VASP then ran HSE06 on five of the defect's structures and on the perfect cell, with the atoms held. Those are the states that were stable in r²SCAN or might become so, and the hybrid hasn't tested any other charge. The valence-band top is the perfect cell's highest level, moved by r²SCAN's step from its k-point to the true top, and the gap of 3.0 eV is HSE06's by our DFT code.", "As the Fermi level rises through the gap, the defect's charge goes from +1 to −1. (+1/−1) lies 2.00 eV above the valence-band top and 0.99 eV below the conduction-band bottom. It takes more than one electron at once (negative U), and there the charge 0 lies 0.45 eV higher.", "Counting from the valence-band top, the study from r²SCAN's energies, in the same gap, has (+1/−1) at 1.87 eV.", "At a charge of +1, it has 1 Be at 1.48 Å, where Se had 1 Be at 2.27 Å and 3 Zn at 2.44 Å (of which 3 Zn are now 2.98 to 3.23 Å away), and lies 0.6 Å off the site. At a charge of −1, it has 1 Be at 1.48 Å and 3 Zn at 2.54 to 2.63 Å, where Se had 1 Be at 2.27 Å and 3 Zn at 2.44 Å, and lies 1.0 Å off the site.", "HSE06 often makes so wide a gap too narrow, by a few tenths of an eV or, in the widest, by over 2 eV, so levels may lie further from one edge or both than is given, and one just inside the true gap may be missed."], "on_the_method": {"known_error": "Twenty donors' levels were 0.13 eV from measured ones on average, but the eight deeper than 0.1 eV were 0.3 off and the worst 1.2."}}, "run_times": {"this_property": ["Our DFT code, r²SCAN single point (8 atoms, 54 k-points): 6 s on 4 vCPUs (AMD EPYC).", "Our DFT code, HSE06 single point (8 atoms, 54 k-points): 13 s on 16 vCPUs (AMD EPYC).", "Our DFT code, r²SCAN single point with band energies (8 atoms, 108 k-points, bands at 4 k-points): 8 s on 4 vCPUs (AMD EPYC).", "Our DFT code, r²SCAN DFPT Γ-point phonons, permittivity and Born charges with their ground state (8 atoms, 5×5×5 k-mesh, further k-points of its own for the field's response): 22 s on 16 vCPUs (AMD EPYC).", "pydefect, finite-size charge corrections, 28 runs: 2 to 4 s each on 4 vCPUs (AMD EPYC), summing to 89 s.", "Its runs, timed or not, include those on the perfect crystal, and the semilocal search for the defect's structures."]}}